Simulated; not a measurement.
{"formula": "Cu3Ga3Te4Se2", "space_group": "C2", "property": "point defect", "of": {"defect": "Ga vacancy", "site": ["Ga", "4c", 0.2066, 0.9907, 0.4686]}, "method": {"name": "HSE06 supercell at one k-point, with the atoms held where r²SCAN+rVV10 left them after a search in PBEsol, and corrected for its size", "program": "VASP 6.6.1, with our DFT code for the band gap and the permittivities, and pydefect 0.10.1 for the correction", "known_error": "This sort of defect wasn't checked systematically, but donors' levels deeper than 0.1 eV were 0.3 eV from measured ones on average, and anion vacancies' 0.5 eV."}, "notes": ["Charges from +1 to −3 were calculated, in a supercell of 96 atoms whose images lie 11.7 Å apart. There, at one mean-value k-point, away from Γ, VASP relaxed 39 defect structures with PBEsol, and then, with r²SCAN+rVV10, the best at each charge that the defect held. A relaxation stops, often at its first step in the second functional, once it is predicted to gain under 4 meV more in the first or 8 meV in the second, and that gain is counted. One that runs out of steps may have up to 50 meV left. The size correction (after Kumagai and Oba) uses a static permittivity of 12.6 to 13.5 by axis. Of three sites it is on the one that is lowest at a charge of −3, by 0.02 and 0.09 eV in PBEsol. Its other charges were started only there, and on another site its levels may differ.", "At a charge of −1 or above, the vacancy's holes can bond the anions around it in many ways. So further starting structures brought those anions together, or moved one towards the empty site. The most promising new structures, if any, were also relaxed in r²SCAN+rVV10, and count where it finds them clearly lower. A still lower one isn't ruled out.", "Each charge's spin was chosen at a k-point that splits degenerate levels, and in PBEsol unless another came close there, so a higher one may be the true one.", "The remaining notes are on the crystal's structure and ground state.", "r²SCAN+rVV10 puts Cu's and Ag's filled d levels too high, so such a compound's gap is typically 0.6 to 1.1 eV too narrow, and can close.", "With spin–orbit coupling a gap in r²SCAN+rVV10 is usually too narrow, so it needn't be nearer the real one than the gap without."], "caution": "Some of these results are doubtful; see the notes after them.", "values": {"host_band_gap_eV": 1.31, "stable_charges": [0, -1, -2, -3], "further_charges_may_be_stable": true, "transition_levels": [{"charges": "0/-1", "above_valence_band_eV": null, "below_conduction_band_eV": null}, {"charges": "-1/-2", "above_valence_band_eV": 0.46, "below_conduction_band_eV": 0.85}, {"charges": "-2/-3", "above_valence_band_eV": 0.74, "below_conduction_band_eV": 0.57}]}, "structure": {"cell": {"a": 35.382, "b": 5.875, "c": 5.86, "beta": 99.27}, "sites": [["Cu", "4c", 0.0363, 0, 0.2854], ["Cu", "4c", 0.1253, 0.5145, 0.3844], ["Cu", "4c", 0.2057, 0.5201, 0.9399], ["Ga", "4c", 0.0385, 0.498, 0.7887], ["Ga", "4c", 0.1246, 0.9961, 0.865], ["Ga", "4c", 0.2066, 0.9907, 0.4686], ["Te", "4c", 0.0812, 0.2501, 0.5629], ["Te", "4c", 0.0811, 0.7529, 0.0913], ["Te", "4c", 0.1663, 0.2633, 0.1652], ["Te", "4c", 0.2499, 0.2538, 0.7637], ["Se", "2a", 0, 0.2501, 0], ["Se", "2b", 0, 0.7478, 0.5], ["Se", "4c", 0.1649, 0.7494, 0.6637]], "relaxed_in": "r²SCAN+rVV10", "starting_structure": "a calculated one from the Materials Project"}, "ground_state": {"method": "r²SCAN+rVV10", "program": "our DFT code", "energy_above_hull_meV_per_atom": 17, "magnetic_order": "none"}, "notes_on_the_results": {"notes": ["VASP then ran HSE06 on five of the defect's structures and on the perfect cell, with the atoms held. Those are the states that were stable in r²SCAN or might become so, and the hybrid hasn't tested any other charge. The valence-band top is the perfect cell's highest level, moved by r²SCAN's step from its k-point to the true top, and the gap of 1.3 eV is HSE06's by our DFT code. These values leave out spin–orbit coupling, which narrows the ground state's gap by 0.13 eV.", "A carrier is widely spread in the hybrid. In so small a cell its exchange with itself and the size correction then make its level too deep, so that isn't settled. In our tests such acceptors came out 0.15 to 0.35 eV deeper than measured.", "As the Fermi level rises through the gap, the defect's charge goes from 0 to −1, then −2, then −3. (0/−1) isn't settled, and came out 0.10 eV above the valence-band top and 1.21 eV below the conduction-band bottom. (−1/−2) lies 0.46 eV above the valence-band top and 0.85 eV below the conduction-band bottom. (−2/−3) lies 0.74 eV above the valence-band top and 0.57 eV below the conduction-band bottom. No positive state was found to be stable in the gap (though the crossing (+1/0) lies only 0.08 eV inside the valence band).", "Counting from the valence-band top, the study from r²SCAN+rVV10's energies, in the same gap, has (0/−1) at 0.05 eV; (−1/−2) at 0.27 eV; (−2/−3) at 0.51 eV.", "At a charge of −3, its nearest Se (at first 2.46 Å away) moves about 0.15 Å inwards, and its 3 nearest Te (at first 2.62 Å away) move about 0.25 Å inwards. At a charge of −2, with one unpaired electron and 46% of the atoms' spin on two Te, its nearest Se (at first 2.46 Å away) moves about 0.15 Å inwards, and its 3 nearest Te (at first 2.62 Å away) move about 0.2 Å inwards. At a charge of −1, with two unpaired electrons and 38% of the atoms' spin on three Te, its nearest Se (at first 2.46 Å away) moves about 0.15 Å inwards, and its 3 nearest Te (at first 2.62 Å away) move about 0.25 Å inwards. At a charge of 0, with one unpaired electron and 48% of the atoms' spin on three Te, its nearest Se (at first 2.46 Å away) moves about 0.1 Å inwards, and its 3 nearest Te (at first 2.62 Å away) move about 0.25 Å inwards.", "At a charge of 0 and −1 a carrier has a wide orbital, which in so small a cell gains up to 0.05 eV too much by exchange with itself, so it may be bound that much less.", "The study in r²SCAN has these doubts, which the hybrid hasn't tested. With the Fermi level at the conduction-band bottom, Cu on Ga's site and a distant vacancy of Cu together cost 1.1 eV less, so there this vacancy may turn into such a pair.", "In r²SCAN another spin lay about as low at a charge of 0 and −1. The hybrid wasn't run with that spin, so such a charge may be more stable than it seems here.", "The remaining notes are on the crystal's structure and ground state.", "The ground state's band edges weren't searched for again with spin–orbit coupling, so its gap with that may be too wide."]}, "run_times": {"this_property": ["Our DFT code, r²SCAN single point (24 atoms, 20 k-points): 29 s on 4 vCPUs (AMD EPYC 9R45).", "Our DFT code, r²SCAN single point (24 atoms, 80 k-points): 26 s on 16 vCPUs (AMD EPYC).", "Our DFT code, r²SCAN single point with band energies, 3 runs (24 atoms): from 54 s (35 k-points, bands at 4 k-points) to 5.1 min (42 k-points, bands at 62 k-points) on 4 vCPUs (Intel Xeon), summing to 7.1 min.", "Our DFT code, HSE06 single point with band energies (24 atoms, 25 k-points, bands at 1 k-point): 7.7 min on 32 vCPUs (Intel Xeon).", "Our DFT code, r²SCAN DFPT Γ-point phonons, permittivity and Born charges with their ground state (24 atoms, 80 k-points, further k-points of its own for the field's response): 12 min on 16 vCPUs (AMD EPYC).", "pydefect, finite-size charge corrections, 51 runs: 2 to 4 s each on 4 vCPUs, summing to 2.1 min.", "Its runs, timed or not, include those on the perfect crystal, and the semilocal search for the defect's structures."]}}